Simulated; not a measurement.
{"material": "amorphous Hf₇₂Ta₁₉Nb₉ oxide", "family": "optical oxide films and glasses", "design": {"base": "Hf", "second": "Nb", "second_percent": 9, "third": "Ta", "third_percent": 19, "fourth": null, "fourth_percent": 0}, "nominal_atomic_percent": {"Hf": 22.93, "Nb": 2.87, "O": 68.15, "Ta": 6.05}, "method": "The learned potential PET-MAD-S 1.6 cooled 6 melts of about 100 atoms (starting temperature 4100 to 4400 K) at 91 to 98 K/ps, with its pressure corrected to DFT's, to 45% of their starting temperature, and then to 300 K in a few ps. r²SCAN+rVV10 then relaxed each glass's atoms and volume at 0 K. Springs kept the hot anions from pairing. So fast a quench leaves more disorder than a real glass has, and the composition may really crystallise or unmix. VASP then calculated the cells in r²SCAN+rVV10 at one k-point, without spin. A cell counts as relaxed if no force is over 0.15 eV/Å. A learned potential proposes how the ions follow a strain or a field, and directions in which it slides are pinned. That can leave one cell's modulus a fifth too high. The moduli are Voigt's averages, an upper bound. Neighbours are counted within 1.32 times the cation's usual distance to its three nearest anions, and their means are over the cations. The mean bond length averages each kind of bond's median. The formation energy is from the elements' crystals and molecules, whose runs had their own cutoff and k-meshes, with no correction. The electrons' responses are plain r²SCAN's. The spectrum is of independent electrons on a finer mesh, with the empty bands raised by HSE06's shift. Tauc's line is fitted where α is 30,000 to 200,000 per cm, and no gap is given where it ends well below the cells' lowest transitions. The index is at 633 nm, from ε∞ in a finite field, with that spectrum's dispersion.", "check_against_measurements": {"summary": "Against measurements on dense films and bulk glasses of oxides and oxynitrides, this method's mean error, and its root-mean-square error in a change, were: density 1% low and 5% (45 cases); Young's modulus 18% low and 21% (29 cases); index 1% high and 3% (34 cases); dielectric constant κ 3% low and 37% (76 cases); Tauc gap 13% low and 23% (31 cases, and 1 with no value). Over amorphous materials of all sorts, they were 1% high and 2% for 50 bond lengths, and 1% high and 13% for 53 coordination numbers. No formation energy or thermal conductivity was compared.", "properties": {"density": {"bar": "met", "least_change_taken_as_resolved": "12%"}, "Young's modulus": {"bar": "missed, with an error in a change of 21% (23% among films), against a bar of 11% and 64% for predicting no change", "least_change_taken_as_resolved": "26%"}, "refractive index": {"bar": "missed, with an error in a change of 4.1% among films, against a bar of 3.5% and 19% for predicting no change", "least_change_taken_as_resolved": "7%"}, "dielectric constant κ": {"bar": "missed, with an error in a change of 37% (45% among films), against a bar of 15% and 90% for predicting no change", "least_change_taken_as_resolved": "57%"}, "Tauc gap": {"bar": "missed, with an error in a change of 23%, against a bar of 9% and 39% for predicting no change", "least_change_taken_as_resolved": "26%"}, "mean bond length": {"bar": "missed, with an error in a change of 2.7% among films, against a bar of 2% and 22% for predicting no change", "least_change_taken_as_resolved": "4%"}, "mean coordination number": {"bar": "missed, with an error in a change of 13% (15% among films), against a bar of 10% and 69% for predicting no change", "least_change_taken_as_resolved": "17%"}}}, "density_g_per_cm3": {"mean": 8.71, "standard_error": 0.135, "cells": 6}, "youngs_modulus_gpa": {"mean": 136.835, "standard_error": 9.462, "cells": 6}, "refractive_index": {"mean": 2.122, "standard_error": 0.014, "cells": 4}, "static_dielectric_constant": {"mean": 19.639, "standard_error": 0.801, "cells": 4}, "tauc_gap_ev": {"mean": 4.788, "standard_error": 0.051, "cells": 4}, "mean_coordination": {"mean": 6.361, "standard_error": 0.042, "cells": 6}, "mean_bond_length_angstrom": {"mean": 2.073, "standard_error": 0.007, "cells": 6}, "formation_energy_ev_per_atom": {"mean": -3.496, "standard_error": 0.013, "cells": 6}, "reuss_lower_bound_on_youngs_modulus_gpa": 123.57, "neighbours": {"Hf": {"O": {"number": 6.54, "median_distance_angstrom": 2.107}}, "Nb": {"O": {"number": 5.647, "median_distance_angstrom": 1.968}}, "O": {"Hf": {"number": 2.191, "median_distance_angstrom": 2.107}, "Nb": {"number": 0.235, "median_distance_angstrom": 1.968}, "Ta": {"number": 0.545, "median_distance_angstrom": 1.981}}, "Ta": {"O": {"number": 6.027, "median_distance_angstrom": 1.981}}}, "spectrum": {"note": "Near and below the gap it includes the defect states that so fast a quench leaves.", "photon_energy_ev": [3.8, 4.3, 4.8, 5.3, 5.8, 6.3, 6.8, 7.3, 7.8], "epsilon_2": [0.0, 0.0, 0.053, 0.403, 1.379, 2.601, 3.748, 4.534, 5.057]}, "notes_on_the_results": {"remarks": ["HSE06's highest filled and lowest empty levels at Γ, which may be a defect's, lie 4.74, 4.62, 4.50, 4.63 eV apart in the cells. It puts the six levels on each side of the gap 1.11 eV further apart, on average, than r²SCAN does.", "Tauc's line is fitted to the cells' mean r²SCAN spectrum of independent electrons, raised by that much, where α is 30,000 to 200,000 cm⁻¹. α first reaches 10,000 cm⁻¹ at 5.00 eV and 100,000 cm⁻¹ at 5.60 eV.", "The cells' own indices are 2.150, 2.108, 2.139, 2.090, and those cells' mean density is 8.688 g/cm³."]}, "run_times": ["melt and quench on the learned potential PET-MAD-S 1.6 (with VASP's single points, to correct its pressure), 6 runs (97 to 104 atoms): 5,703 to 9,113 s each on 4 vCPUs (AMD EPYC).", "r²SCAN+rVV10 relaxation in VASP, 6 runs (97 to 104 atoms): 600 to 3,010 s each on 16 vCPUs (AMD EPYC, Intel Xeon).", "r²SCAN response to a field in VASP, 4 runs (97 to 104 atoms): 1,003 to 4,750 s each on 16 vCPUs (AMD EPYC, Intel Xeon).", "r²SCAN+rVV10 force constants in VASP, 4 runs (97 to 104 atoms): 541 to 759 s each on 16 vCPUs (AMD EPYC, Intel Xeon).", "r²SCAN+rVV10 elastic constants in VASP, 6 runs (97 to 104 atoms): 1,098 to 2,807 s each on 16 vCPUs (AMD EPYC).", "HSE06 levels in VASP, 4 runs (97 to 104 atoms): 311 to 1,281 s each on 16 vCPUs (AMD EPYC).", "r²SCAN optical spectrum in VASP, 4 runs (97 to 104 atoms): 784 to 1,728 s each on 16 vCPUs (AMD EPYC, Intel Xeon)."]}